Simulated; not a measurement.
{"formula": "Y2CrRuO7", "space_group": "Imma", "property": "band gap", "method": {"name": "HSE06, without phonons or spin–orbit coupling", "program": "dft", "known_error": "In our tests on 44 magnetic insulators of 3d metals, HSE06 missed the measured gap, mostly an edge of absorption, by 0.7 eV on average, and was usually too wide."}, "notes": ["The least direct gap is taken within one spin.", "An atomic sphere holds only a third to three quarters of a 4d or 5d ion's spin.", "Coordinates of k are in the reciprocal axes of the conventional cell.", "The remaining notes are on the crystal's structure and ground state.", "r²SCAN+U can choose the wrong magnetic order, or give one to a crystal that really has none."], "caution": "Some of these results are doubtful; see the notes after them.", "values": {"band_gap_eV": 0.59, "gap_type": "indirect", "valence_top_at": "zone-boundary point k = (0, 0, 1)", "conduction_bottom_at": "Γ", "least_direct_gap_eV": 1.04, "least_direct_gap_at": "zone-boundary point k = (0, 0, 1)", "sizes_of_the_largest_moments_within_atomic_spheres_μB": {"Cr": 2.42, "Ru": 1.66, "O": 0.13}}, "structure": {"cell": {"a": 7.116, "b": 7.151, "c": 10.088}, "sites": [["Y", "4a", 0, 0, 0], ["Y", "4c", 0.25, 0.25, 0.25], ["Cr", "4d", 0.25, 0.25, 0.75], ["Ru", "4b", 0, 0, 0.5], ["O", "4e", 0, 0.25, 0.1268], ["O", "4e", 0, 0.25, 0.4184], ["O", "4e", 0, 0.25, 0.836], ["O", "16j", 0.2033, 0.0417, 0.6252]], "relaxed_in": "r²SCAN+U (U = 1 eV on Cr)", "starting_structure": "a guess, made by putting other elements into another crystal's structure, and relaxing or resizing it with learned potentials"}, "ground_state": {"method": "r²SCAN+U", "program": "dft", "energy_above_hull_meV_per_atom": 0, "band_gap_eV": 0.0, "magnetic_order": "ferrimagnetic"}, "notes_on_the_results": {"notes": ["Those differ slightly, which adds to the error of any difference between the runs, and can by itself fail a check.", "Both edges belong to the spin of the positive moments.", "HSE06 can hold up moments and open a false gap in a compound of a 4d or 5d metal that is really a metal, as many ruthenates and molybdates are.", "The structure was relaxed as a metal's, since r²SCAN+U leaves it no gap.", "The remaining notes are on the crystal's structure and ground state.", "The crystal comes out as a metal with its U, which suits insulators: a U favours moments, and an order of charges or orbitals that would open a gap can be missed.", "The ground state leaves out spin–orbit coupling, which is strong on Ru, and can change or remove the moments, and with them the order and any gap."]}, "run_times": {"this_property": ["HSE06 single point, 2 runs (22 atoms, 4×4×4 k-mesh, spin-polarised): 68 to 90 s each on 16 vCPUs (AMD EPYC).", "PBEsol+U single point, 5 runs (22 atoms, 2×2×2 k-mesh, spin-polarised): 11 to 18 s each on 4 vCPUs (AMD EPYC), summing to 80 s.", "PBEsol+U search for the lowest filling of the orbitals (22 atoms, 2×2×2 k-mesh, spin-polarised, light settings): 2.9 min on 4 vCPUs (AMD EPYC).", "PBEsol+U single point (22 atoms, 2×2×2 k-mesh, spin-polarised): 12 s on 4 vCPUs (AMD EPYC).", "HSE06 single point with band energies (22 atoms, 4×4×4 k-mesh, bands at 4 k-points, spin-polarised): 1.7 min on 16 vCPUs (AMD EPYC).", "Together these used 86 vCPU-minutes."]}}